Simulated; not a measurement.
{"formula": "HfCo5", "space_group": "F-43m", "property": "magnetic ground state among collinear orders", "method": {"name": "r²SCAN", "program": "dft", "known_error": "On metals of V to Ni other than oxides and halides in our tests, it told rightly whether a magnet has a net moment or is an antiferromagnet in 82 of 96, made strong magnets' net moments 14% too large on average, and gave moments to 13 of 22 that have no magnetic order. Its competing phases and elements may have used any of our builds. Put on one zero, their energies agreed within 0.13 meV per atom in nine of ten, but about one magnetic run in fifty ended in another state."}, "notes": ["The moments are spins alone, and a site's is that within a sphere whose radius is about 0.4 of its atom's shortest bond.", "A label such as Co1 counts that element's sites, in the structure's order.", "The values with spin–orbit coupling rest on a further run, with no atom moved and the spins started along c. All the others leave it out.", "Moments that are too large can reverse the polarisation's sign, as they do in iron.", "r²SCAN puts the magnetic metals Cr, Fe and Co too low in energy beside many of their compounds, so one that has been made can seem unstable, most of all where that element is among its competing phases.", "In our tests r²SCAN made most magnetic metals' net moments too large, a few by over half. A weak moment can be several times too large, and even a large one may not be real."], "caution": "Some of these results are doubtful; see the notes after them.", "values": {"magnetic_order": "ferromagnetic", "kind_of_order_is_decided_in_this_method": true, "net_moment_μB_per_formula_unit": 7.77, "magnetisation_T": 1.21, "site_moments_μB": {"Hf": -0.33, "Co1": 1.92, "Co2": 1.75}, "spin_polarisation_at_fermi_level_percent": -53, "with_spin_orbit": {"sizes_of_spin_moments_μB": {"Hf": 0.34, "Co": {"from": 1.73, "to": 1.9}}, "net_spin_moment_μB_per_formula_unit": 7.66}, "without_it_on_the_same_k_points": {"sizes_of_spin_moments_μB": {"Hf": 0.34, "Co": {"from": 1.73, "to": 1.9}}, "net_spin_moment_μB_per_formula_unit": 7.65}, "list_of_orders": [{"order": "parallel spins", "energy_meV_per_magnetic_atom": 0}, {"order": "spins opposed in none of the Co2–Co2 pairs at 2.37 Å and all of the Co1–Co2 pairs at 2.77 Å", "energy_meV_per_magnetic_atom": 130}, {"order": "spins opposed in 1/3 of the Co2–Co2 pairs at 2.37 Å and 1/3 of the Co1–Co2 pairs at 2.77 Å", "energy_meV_per_magnetic_atom": 137}]}, "structure": {"cell": {"a": 6.691}, "sites": [["Hf", "4a", 0, 0, 0], ["Co", "4c", 0.25, 0.25, 0.25], ["Co", "16e", 0.6249, 0.6249, 0.6249]], "relaxed_in": "r²SCAN", "starting_structure": "a calculated one from the Alexandria database"}, "ground_state": {"method": "r²SCAN", "program": "dft", "energy_above_hull_meV_per_atom": 45}, "notes_on_the_results": {"notes": ["By their coarse meshes of k-points, the list's energies can be several meV off.", "The polarisation is averaged over about 0.1 eV, and is negative since it favours the minority spin.", "The opposed moments on Hf are too small to count in the order's name, and over 0.5 μB they would make it ferrimagnetic.", "This is the lowest state found from 12 collinear starts. The list's distances and energies, per Co, are from rougher runs with fewer k-points, on the structure relaxed from parallel spins. With the two compared states relaxed and with the full k-points, the best other state (spins opposed in 1/3 of the Co2–Co2 pairs at 2.37 Å and 1/3 of Co1–Co2 at 2.77 Å) lies 114 meV per Co higher. The list leaves out further states, from +138 up."]}}